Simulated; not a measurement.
{"formula": "NdPt2B", "space_group": "P6_222", "property": "surface energy and work function", "of": {"face": "(1 0 -1 1)", "terminations": ["Nd, with NdPt at 0.70 Å beneath it as cut", "NdPt, with Pt at 0.55 Å beneath it as cut"]}, "method": {"name": "r²SCAN on a slab", "program": "our DFT code", "known_error": "In our r²SCAN tests, work functions were 0.2 eV too low on average and up to 0.7 (37 faces of 16 crystals), and five elements' mean surface energies within 21% of measurement; compounds' are untested."}, "notes": ["The surface stress is rough: in our test on one face of a metal, it went from 0.8 to 1.9 N/m with the mesh and the thickness.", "The slab's two sides differ, so its energy and stress are their means, and any pair of numbers is in the order of the terminations.", "The slab is bare and stoichiometric. A learned potential (PET-OMat) chose its cut and starting positions, from which r²SCAN relaxed it, with its middle held. A reconstruction may have been missed, and no other thickness was tried.", "The values leave out spin–orbit coupling.", "The remaining notes are on the crystal's structure and ground state.", "Nd is calculated as trivalent, with its 4f electrons held in the core, so their moment and levels are left out. Its PAW file is pslibrary's, regenerated with an added f projector that was set by agreement with VASP.", "The ground state's values with spin–orbit coupling are our DFT code's without it, plus the changes that VASP finds in r²SCAN, since our DFT code can't add it with our PAW files that hold 4f electrons in the core."], "structure": {"cell": {"a": 5.448, "c": 8.009}, "sites": [["Nd", "3c", 0.5, 0, 0], ["Pt", "6i", 0.154, 0.308, 0], ["B", "3d", 0.5, 0, 0.5]], "relaxed_in": "r²SCAN", "starting_structure": "a measured one from the Crystallography Open Database", "slab": {"atoms": 36, "thickness_A": 12.2, "surface_cell": {"a": 5.45, "b": 9.69, "gamma": 73.7}}}, "values": {"mean_surface_energy_J_per_m2": 1.62, "work_function_eV": [2.49, 3.29], "mean_tensile_surface_stress_averaged_over_directions_N_per_m": 1.8, "outer_atoms_move_out_from_slab_middle_A": [{"Nd": -0.18}, {"Pt": -0.27, "Nd": -0.04}]}, "ground_state": {"method": "r²SCAN", "program": "our DFT code", "energy_above_hull_meV_per_atom": 0, "magnetic_order_without_4f_moments": "none"}, "notes_on_the_results": {"notes": ["The cut breaks 25.7 Nd–Pt (3.09 to 3.27 Å), 7.9 Nd–B (3.03 Å), 7.9 Nd–Nd (3.81 Å), 3.9 Pt–B (2.11 Å) and 2.0 Pt–Pt (2.91 Å) bonds per nm², for the two new faces together.", "Another cut of this face gives 1.62 J/m²."]}, "run_times": {"this_property": ["The learned potential PET-OMat, first guess at the structure, which DFT may not use (12 atoms): 8 s on 4 vCPUs (Intel Xeon).", "The learned potential PET-OMat, screening and relaxations of candidate slabs, 4 runs (at most 112 atoms): from 34 s (1 face) to 2.9 min (13 faces) on 16 vCPUs (Intel Xeon), summing to 5.4 min.", "Our DFT code, r²SCAN relaxation in a fixed cell, 7 runs (cell with vacuum): from 42 s (36 atoms, 35 k-points, 5 steps) to 4.0 min (72 atoms, 14 k-points, 6 steps) on 16 vCPUs, summing to 18 min.", "Our DFT code, r²SCAN single point, 10 runs: from 52 s (36 atoms, 70 k-points, cell with vacuum) to 4.7 min (24 atoms, 480 k-points) on 16 vCPUs, summing to 27 min.", "Our DFT code, r²SCAN single point, 3 runs (12 atoms): from 57 s (900 k-points) to 6.0 min (960 k-points) on 4 vCPUs (Intel Xeon), summing to 11 min.", "Together these used 14 vCPU-hours.", "These runs were for 7 cuts of its faces together."]}}